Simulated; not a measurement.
{"formula": "Sr2Ir5B4", "space_group": "Fmmm", "property": "surface energy and work function", "of": {"face": "(0 0 1)", "termination": "half a plane of Ir, with Sr at 1.22 Å beneath it as cut"}, "method": {"name": "r²SCAN on a slab", "program": "dft", "known_error": "In our r²SCAN tests, work functions were 0.2 eV too low on average and up to 0.7 (37 faces of 16 crystals), and five elements' mean surface energies within 21% of measurement; compounds' are untested."}, "notes": ["The surface stress is rough: in our test on one face of a metal, it went from 0.8 to 1.9 N/m with the mesh and the thickness.", "The cut leaves half of one plane on each side, and a face that ends in a whole plane can have very different values.", "The slab is bare and stoichiometric. A learned potential (PET-OMat) chose its cut and starting positions, from which r²SCAN relaxed it. A reconstruction may have been missed, and no other thickness was tried.", "The values leave out spin–orbit coupling."], "structure": {"cell": {"a": 5.563, "b": 10.104, "c": 11.3}, "sites": [["Sr", "8i", 0, 0, 0.3577], ["Ir", "4a", 0, 0, 0], ["Ir", "8e", 0.25, 0.25, 0], ["Ir", "8f", 0.25, 0.25, 0.25], ["B", "16m", 0, 0.1622, 0.1296]], "relaxed_in": "r²SCAN", "starting_structure": "a calculated one, made by putting other elements into a structure from the Materials Project or the Crystallography Open Database and relaxing it with the learned potential PET-OMat", "slab": {"atoms": 44, "thickness_A": 11.3, "surface_cell": {"a": 5.56, "b": 10.1, "gamma": 90.0}}}, "values": {"surface_energy_J_per_m2": 2.17, "work_function_eV": 3.41, "tensile_surface_stress_averaged_over_directions_N_per_m": 1.3, "outer_atoms_move_out_from_slab_middle_A": {"Ir": -0.14}}, "ground_state": {"method": "r²SCAN", "program": "dft", "energy_above_hull_meV_per_atom": 13, "magnetic_order": "none"}, "notes_on_the_results": {"notes": ["The cut breaks 14.2 Ir–B (2.14 Å), 14.2 Sr–B (3.05 Å), 14.2 Sr–Ir (3.13 Å), 7.1 Ir–Ir (2.83 Å) and 7.1 Sr–Sr (3.70 Å) bonds per nm², for the two new faces together.", "Another cut of this face gives 2.34 J/m², as the mean of its two sides."]}, "run_times": {"this_property": ["The learned potential PET-OMat, first guess at the structure, which DFT may not use (11 atoms): 8 s on 4 vCPUs (Intel Xeon).", "The learned potential PET-OMat, screening and relaxations of candidate slabs, 3 runs (at most 112 atoms): from 68 s (1 face) to 7.4 min (13 faces) on 16 vCPUs (AMD EPYC), summing to 10 min.", "r²SCAN relaxation in a fixed cell, 5 runs (cell with vacuum): from 30 s (22 atoms, 49 k-points, 5 steps) to 3.3 min (66 atoms, 24 k-points, 7 steps) on 16 vCPUs (Intel Xeon), summing to 9.3 min.", "r²SCAN single point, 10 runs: from 22 s (11 atoms, 1,200 k-points) to 4.0 min (66 atoms, 54 k-points, cell with vacuum) on 16 vCPUs (Intel Xeon), summing to 17 min.", "Together these used 9.8 vCPU-hours.", "These runs were for 5 cuts of its faces together."]}}